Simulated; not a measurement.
{"formula": "Al2CrS4", "space_group": "I-4", "property": "effective masses", "method": {"name": "r²SCAN without spin–orbit coupling or phonons, as the bare bands' conductivity masses, averaged over each edge's carriers at 300 K", "program": "The DFT code and BoltzTraP2 26.3.1", "known_error": "We have no test on magnets or on bands as narrow as its electrons' and holes', whose masses depend strongly on the functional, and whose real carriers often hop as small polarons."}, "notes": ["A carrier's mass is the harmonic mean over directions.", "The distance to the next band is the least at one k-point, among the states within 0.1 eV of the edge.", "The masses are averaged over magnetic domains.", "The moments are held in their order, which a real crystal may have lost at 300 K. Another order, even of nearly the same energy, can halve or double a heavy mass.", "The remaining notes are on the crystal's structure and ground state.", "r²SCAN can choose the wrong magnetic order, or give one to a crystal that really has none."], "caution": "Some of these results are doubtful; see the notes after them.", "structure": {"cell": {"a": 5.701, "c": 9.43}, "sites": [["Al", "2a", 0, 0, 0], ["Al", "2c", 0, 0.5, 0.25], ["Cr", "2b", 0, 0, 0.5], ["S", "8g", 0.2265, 0.2494, 0.1253]], "relaxed_in": "r²SCAN", "starting_structure": "a calculated one from the Alexandria database"}, "values": {"electron_mass_mₑ": 4.5, "electron_masses_by_direction_mₑ": {"in the ab plane": 6.6, "along c": 2.8}, "electron_density_of_states_mass_mₑ": 6.2, "effective_density_of_conduction_states_at_300_K_per_cm3": 3.8e+20, "distance_to_the_next_conduction_band_of_its_spin_eV": 1.63, "hole_mass_mₑ": 12, "hole_masses_by_direction_mₑ": {"in the ab plane": 12, "along c": 12}, "hole_density_of_states_mass_mₑ": 13, "effective_density_of_valence_states_at_300_K_per_cm3": 1.1e+21, "distance_to_the_next_valence_band_of_its_spin_eV": 0.0}, "ground_state": {"method": "r²SCAN", "program": "dft", "energy_above_hull_meV_per_atom": 64, "magnetic_order": "antiferromagnetic"}, "notes_on_the_results": {"notes": ["The gap of these bands, 0.93 eV, is well under HSE06's, 2.51, but HSE06 can overstate the gaps of such compounds, so either may be the nearer.", "The magnetic cell is twice as large as the crystal's primitive cell. That folds the bands, so the next band can be the same one, brought from another wavevector.", "The remaining notes are on the crystal's structure and ground state.", "Another structure of this formula, one from the Materials Project in space group Imma, lies 31 meV per atom below the crystal.", "Without a U, the gap in r²SCAN of a compound with moments on an open d shell can be several times too narrow."]}, "run_times": {"this_property": ["r²SCAN single point with band energies, 5 runs (14 atoms, 128 k-points, spin-polarised): from 23 s (bands at 1 k-point) to 74 s (bands at 303 k-points) on 16 vCPUs (AMD EPYC), summing to 4.3 min.", "BoltzTraP2, band interpolation and Boltzmann transport (14 atoms, 8 bands, 363 irreducible k-points): 6 s on 4 vCPUs (AMD EPYC).", "Together these used 70 vCPU-minutes."]}}